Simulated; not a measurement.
{"formula": "Na6O(PO4)Br", "space_group": "F-43m", "property": "relaxed structure and formation energy", "method": {"name": "r²SCAN", "program": "dft", "known_error": "On oxides and halides in our tests, it missed measured formation enthalpies by 0.07 eV per atom and volumes by 1% on average. Its competing phases and elements may have used any of our builds. Put on one zero, their energies agreed within 0.13 meV per atom in nine of ten, but about one magnetic run in fifty ended in another state."}, "notes": ["A learned potential took the relaxation's first steps, and DFT finished it. No distortion of lower symmetry was looked for, except any that an order of spins or orbitals brings, so the crystal may be unstable against one.", "The hull is built from a list of measured and predicted phases of these elements, in the same method. Most of those were relaxed by a learned potential and then loosely by DFT, which in a few left the potential's cell as it was.", "A label such as O1 counts that element's sites, in the structure's order.", "Our list of phases has no other structure of this formula, so none was compared.", "The gap in r²SCAN is typically 20 to 30% too narrow, by our tests."], "values": {"formation_energy_eV_per_atom": -2.04, "energy_above_hull_meV_per_atom": 18, "cohesive_energy_eV_per_atom": 3.99, "band_gap_eV": 3.01, "gap_is_direct": false, "least_direct_gap_eV": 3.06, "density_g_per_cm3": 2.65, "volume_Å3_per_atom": 15.86, "magnetic_order": "none", "dimensions_of_bonding": 3, "is_polar": false, "nearest_neighbours_Å": {"P–O": 1.55, "Na–O": 2.21, "Na–Br": 3.32}, "neighbours": {"Na": "3 O (1 at 2.21 and 2 at 2.29 Å), 4 Na at 3.13 Å and 2 Br at 3.32 Å [NaO₃Br₂ trigonal bipyramid]", "P": "4 O at 1.55 Å", "O1": "6 Na at 2.21 Å", "O2": "1 P at 1.55 Å and 3 Na at 2.29 Å", "Br": "12 Na at 3.32 Å"}, "shortest_distances_of_other_pairs_Å": {"Na–P": 3.32}, "lowest_mixture_of_other_formulas": [{"formula": "Na3PO4", "space_group": "P-42_1c", "share_of_atoms": 0.615, "formation_energy_eV_per_atom": -2.371, "structure_is_from": "the Materials Project"}, {"formula": "Na3OBr", "space_group": "Pm-3m", "share_of_atoms": 0.385, "formation_energy_eV_per_atom": -1.559, "structure_is_from": "the Materials Project"}], "energy_above_that_mixture_meV_per_atom": 18}, "structure": {"cell": {"a": 9.378}, "sites": [["Na", "24f", 0.2359, 0, 0], ["P", "4c", 0.25, 0.25, 0.25], ["O", "4a", 0, 0, 0], ["O", "16e", 0.3456, 0.3456, 0.3456], ["Br", "4d", 0.75, 0.75, 0.75]], "relaxed_in": "r²SCAN", "before_relaxation": {"source": "a calculated one, made by putting other elements into a structure from the Materials Project or the Crystallography Open Database and relaxing it with the learned potential PET-OMat", "space_group": "F-43m", "cell": {"a": 9.514}, "sites": [["Na", "24f", 0.2358, 0, 0], ["P", "4c", 0.25, 0.25, 0.25], ["O", "4a", 0, 0, 0], ["O", "16e", 0.3452, 0.3452, 0.3452], ["Br", "4d", 0.75, 0.75, 0.75]]}}, "notes_on_the_results": {"notes": ["Through its 3 O and 2 Br, Na shares edges with 8 Na, and corners with 15 Na (Na–O/Br–Na 90 to 180°) and 2 P. Through its 4 O, P shares corners with 12 Na.", "The formation energy is relative to bcc Na, black P (measured enthalpies usually start from red P or else from white P, which lies higher), O₂ molecules and solid Br₂.", "No moments survive from a start with parallel spins.", "The band gap is indirect, from W to Γ. The least direct gap lies at Γ."]}, "run_times": {"relaxation_and_ground_state": ["The learned potential PET-MAD, first guess at the structure, which DFT may not use (13 atoms): 9 s on 4 vCPUs (AMD EPYC).", "r²SCAN single point (13 atoms, 4×4×4 k-mesh, spin-polarised): 15 s on 4 vCPUs (Intel Xeon).", "r²SCAN relaxation, 2 runs (13 atoms): 11 s (4×4×4 k-mesh, 5 steps) and 15 s (6×6×6 k-mesh, 2 steps) on 4 vCPUs (Intel Xeon).", "r²SCAN single point with band energies, 2 runs (13 atoms, 4×4×4 k-mesh): 11 s (bands at 15 k-points) and 12 s (bands at 33 k-points) on 4 vCPUs.", "Together these used 4.9 vCPU-minutes."]}}